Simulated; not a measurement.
{"formula": "Y4Rh2Cu", "space_group": "R-3m", "property": "Bader charges", "method": {"name": "r²SCAN, with Bader's analysis of the density", "program": "our DFT code", "known_error": "In our tests on over 100 crystals, our DFT code's and VASP's mean charges of an element differed by 0.01 e in the median, and by about 0.3 e at most, in perchlorates, where our DFT code's match a calculation with all the electrons."}, "notes": ["Sites are numbered by element in the order of the structure's list, and are given only where an element's atoms differ by 0.05 e or more.", "A Bader charge is not an oxidation state: in a salt it's usually smaller, and in an alloy it also counts how the atoms share the space.", "Our own script averages the atoms' charges, and gives any maximum of the density on a bond between two like atoms of a non-metal or metalloid to those atoms.", "Electrons between the atoms, as in an electride, count as an atom's unless the density has a maximum there."], "structure": {"cell": {"a": 4.832, "c": 23.63}, "sites": [["Y", "6c", 0, 0, 0.1262], ["Y", "6c", 0, 0, 0.3766], ["Rh", "6c", 0, 0, 0.2515], ["Cu", "3a", 0, 0, 0]], "relaxed_in": "r²SCAN", "starting_structure": "a calculated one from the Alexandria database"}, "values": {"mean_charges_e": {"Y": 1.5, "Rh": -2.42, "Cu": -1.17}, "charges_of_unlike_sites_e": {"Y1": 1.47, "Y2": 1.53}, "mean_basin_volumes_Å3": {"Y": 17.2, "Rh": 34.6, "Cu": 21.5}}, "ground_state": {"method": "r²SCAN", "program": "our DFT code", "energy_above_hull_meV_per_atom": 50, "magnetic_order": "none"}, "run_times": {"this_property": ["Our DFT code, r²SCAN single point with Bader charges (7 atoms, 500 k-points): 15 s on 4 vCPUs (AMD EPYC)."]}}